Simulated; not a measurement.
{"stack_from_the_bottom_up": "TaC(001) | Cu(111)", "subject": "The electrical resistance and the adhesion of a clean, sharp join of two conductors, as at the floor of a via in a chip's wiring.", "series": ["Sharp joins with TaC(001) (what changes is the other conductor, and with it the match of the lattices)", "Sharp joins with Cu(111) (what changes is the other conductor, and with it the match of the lattices)"], "method": {"structure": "Plane-wave PAW r²SCAN in our DFT code, at 0 K, with a smooth cutoff centred on 450 eV and no spin–orbit coupling. The slab has 95 atoms and 50 Å², with vacuum beyond it and a dipole correction. Its crystals share one plane lattice, at which each bulk was relaxed along the normal. Each lead's outer planes keep that bulk's spacing, and the upper ones move as one block. The rest was relaxed with 16 k-points in the plane and 0.2 eV of Gaussian smearing, without spin.", "search": "The learned potentials PET-MAD-XS and PET-MAD proposed forms, in 360 relaxations and short anneals. Those varied each crystal's translation and twin, and the number of each lead's atoms at its face (by whole formula units), which come from or go to its bulk. 2 of 2 independent searches ended within 0.01 J/m² of PET-MAD's lowest. r²SCAN relaxed 8 forms, and the lowest that kept both leads' crystals whole is given. The faces, their terminations and orientation, and the repeat were chosen, and not searched. The interfaces were kept sharp, so mixing and reaction weren't tried.", "resistance": "Landauer transmission at zero bias between two semi-infinite perfect crystals, from plane-wave PAW DFT in our DFT code, in r²SCAN, PBEsol, LAK (the meta-GGA of Lebeda, Aschebrock and Kümmel) and PBEsol+SOC (with spin–orbit coupling), all on one structure. The junction's potential comes from a slab of 190 atoms, with about 15 Å or more of each crystal, k-points that span 38 Å or more, a Gaussian smearing of 0.1 eV and no search for lower electronic states. Each crystal's potential comes from a bulk run of its own. The plane waves fade out smoothly around 450 eV in r²SCAN, 390 eV in PBEsol, 570 eV in LAK and 390 eV in PBEsol+SOC. The conductance per area, G, is averaged over the electrons' energies at 300 K, with the atoms at rest, and is summed over 90 inequivalent k-points in r²SCAN, on a fixed mesh of 22×8. With G₁ and G₂ the perfect crystals' ballistic conductances, the specific resistance is 1/G − (1/G₁ + 1/G₂)/2, a formula that takes the arriving electrons' directions to be randomised. 1 fΩ m² is 10⁻¹⁵ Ω m².", "adhesion": "The work of adhesion parts two materials. A bare lead is left with a perfect, pure face, for which any atoms come from or go to its bulk. Each half keeps the stack's plane lattice, and was shaken and relaxed by r²SCAN, with no search for reconstructions. The energies are single points with 36 k-points and 0.15 eV of smearing, extrapolated to none, each with a search for lower electronic states, which tries other magnetic orders in r²SCAN only. PBEsol and RPBE use r²SCAN's structures, scaled evenly to their own mean volume of the two leads."}, "checks_and_errors": {"resistance": "This method missed its lab check. On sharp joins of 27 pairs of elemental metals, the main method differed from the resistances measured in cold, mostly sputtered multilayers by a factor of 1.8 on average, with 16 too high, and several off by over threefold. A magnet counted by a quarter of the sum of its two spins' resistances. Without the 4 pairs that mix most in those samples the mean factor was 1.6. Where two pairs' measurements differ by over 75%, it ordered them rightly 83% of the time. Through a layer of h-BN it was many orders of magnitude under the one measurement, whose transferred sheet may not have been in clean contact. We found no usable measurement for a conducting liner, a residue or a compound's join. As a second code, SIESTA with TBtrans repeated 88 of our smaller junctions in PBEsol, on the same structures and by the same formula. Of those, 53 had a liner or residue, and 81 were drawn at random. It gave no result on 2 more. It hadn't finished 2 more. Our DFT code's whole resistance differed from SIESTA's by a median 1.9%, and by at most 17%.", "adhesion": "Works of adhesion missed our lab check, on 12 similar pairs, nearly all with Cu. Clean cells at 0 K differed from the measurements, most of which were made hot, by 99% of their size on average (10 too high).", "our_tests_of_these_stacks": "In 12 stacks, longer leads with refined k-points moved the resistance by under 4%, but by 9% through graphene. In eight, denser k-points moved the work by under 1%. Relaxing 4 Å more of each lead moved the work by up to 3%, and the resistance by up to 4% in six joins and by 5, 9 and 21% through three crystalline films. In 12 joins drawn at random, a search of twice the effort from another seed found a form over 0.01 J/m² lower once, by 0.02 J/m². Another orientation can change both values far more. ", "limits": "A real join is often rough, mixed or contaminated. A small repeat has no widely spaced misfit dislocations, and fixes the crystals' orientation and strain."}, "layers_in_r²SCAN": {"lower TaC": {"crystal": "rock salt", "surface_cells": 5, "principal_strains_in_the_plane_percent": [1.0, -0.9], "strain_along_the_normal_percent": 0.0}, "upper Cu": {"crystal": "fcc", "surface_cells": 9, "principal_strains_in_the_plane_percent": [0.9, -1.0], "strain_along_the_normal_percent": 0.0, "least_angle_between_its_closest_rows_of_metal_atoms_and_those_of_the_crystal_below_deg": 16}, "atoms_added_to_the_lower_and_the_upper_lead's_perfect_face": [0, 0]}, "resistance": {"by_method": {"r²SCAN": {"specific_resistance_fOhm_m2": 1.37, "conductance_per_fOhm_m2": 0.4256, "perfect_crystal's_ballistic_conductance_per_fOhm_m2": {"lower TaC": 0.939, "upper Cu": 1.11}, "percent_of_channels_reflected": {"lower TaC": 54.7, "upper Cu": 61.8}, "percent_that_must_reflect_for_want_of_a_channel_at_the_same_wavevector_of_this_cell": {"lower TaC": 14.0, "upper Cu": 28.0}, "change_in_the_resistance_on_every_other_k_point_percent": 3.1}, "PBEsol": {"specific_resistance_fOhm_m2": 1.37, "conductance_per_fOhm_m2": 0.4254, "perfect_crystal's_ballistic_conductance_per_fOhm_m2": {"lower TaC": 0.944, "upper Cu": 1.11}, "percent_of_channels_reflected": {"lower TaC": 54.9, "upper Cu": 61.7}, "percent_that_must_reflect_for_want_of_a_channel_at_the_same_wavevector_of_this_cell": {"lower TaC": 15.0, "upper Cu": 28.0}, "change_in_the_resistance_on_every_other_k_point_percent": 2.8}, "LAK": {"specific_resistance_fOhm_m2": 1.36, "conductance_per_fOhm_m2": 0.4264, "perfect_crystal's_ballistic_conductance_per_fOhm_m2": {"lower TaC": 0.94, "upper Cu": 1.11}, "percent_of_channels_reflected": {"lower TaC": 54.6, "upper Cu": 61.7}, "percent_that_must_reflect_for_want_of_a_channel_at_the_same_wavevector_of_this_cell": {"lower TaC": 14.0, "upper Cu": 28.0}, "change_in_the_resistance_on_every_other_k_point_percent": 0.9}, "PBEsol+SOC": {"specific_resistance_fOhm_m2": 1.38, "conductance_per_fOhm_m2": 0.4226, "perfect_crystal's_ballistic_conductance_per_fOhm_m2": {"lower TaC": 0.94, "upper Cu": 1.11}, "percent_of_channels_reflected": {"lower TaC": 55.0, "upper Cu": 62.0}, "percent_that_must_reflect_for_want_of_a_channel_at_the_same_wavevector_of_this_cell": {"lower TaC": 14.0, "upper Cu": 28.0}, "change_in_the_resistance_on_every_other_k_point_percent": 3.6}}, "range_across_methods_as_percent_of_their_mean": 1.5, "what_it_adds_to_a_via_of_10_by_10_nm_in_r²SCAN_ohm": 13.7, "specific_resistance_if_the_join_scattered_every_electron_at_random_from_r²SCAN's_leads_fOhm_m2": 0.982}, "adhesion": {"lower TaC | upper Cu": {"work_of_adhesion_J_m2": {"r²SCAN": 1.91, "PBEsol": 2.16, "RPBE": 1.34}, "work_functions_of_the_parted_faces_in_r²SCAN_eV": {"lower half": 3.55, "upper half": 4.84}}}, "other_low_forms": [{"r²SCAN_energy_over_the_given_form_J_m2": 0.027, "r²SCAN_specific_resistance_fOhm_m2": 1.41}], "bonds_and_charges_in_r²SCAN": {"lower TaC | upper Cu": {"spacing_of_the_two_first_layers_A": 2.34, "their_ranges_of_heights_A": [0.18, 0.62], "pairs_of_the_two_materials": {"C-Cu": {"shortest_A": 2.04, "within_2.5_A": {"per_nm2": 10.0, "mean_A": 2.18}}, "Ta-Cu": {"shortest_A": 2.66, "within_3.32_A": {"per_nm2": 38.2, "mean_A": 2.95}}}, "atoms_at_the_interface": {"lower TaC": {"C": {"atoms": 5, "mean_bader_charge_e": -1.84}, "Ta": {"atoms": 5, "mean_bader_charge_e": 1.92}}, "upper Cu": {"Cu": {"atoms": 9, "mean_bader_charge_e": -0.03}}}}, "the leads' deeper relaxed planes": {"lower TaC": {"C": {"atoms": 10, "mean_bader_charge_e": -2.0}, "Ta": {"atoms": 10, "mean_bader_charge_e": 1.98}}, "upper Cu": {"Cu": {"atoms": 18, "mean_bader_charge_e": 0.0}}}, "net_bader_charge_e_per_nm2": {"lower TaC": 0.4, "upper Cu": -0.4}}, "structure": {"about": "The relaxed slab. Its first 20 atoms and its next 18 are perfect crystal, which the lower and the upper lead continue.", "cell_A": [[4.4206, 0.0, 0.0], [-2.2103, 11.2662, 0.0], [0.0, 0.0, 33.0]], "atoms_A": [["C", 2.21, 0.0, 8.731], ["C", 0.0, 2.253, 8.731], ["C", 2.21, 4.506, 8.731], ["C", 0.0, 6.76, 8.731], ["C", 2.21, 9.013, 8.731], ["Ta", 0.0, 0.0, 8.731], ["Ta", 2.21, 2.253, 8.731], ["Ta", 0.0, 4.506, 8.731], ["Ta", 2.21, 6.76, 8.731], ["Ta", 0.0, 9.013, 8.731], ["C", 0.0, 0.0, 6.5], ["C", 2.21, 2.253, 6.5], ["C", 0.0, 4.506, 6.5], ["C", 2.21, 6.76, 6.5], ["C", 0.0, 9.013, 6.5], ["Ta", 2.21, 0.0, 6.5], ["Ta", 0.0, 2.253, 6.5], ["Ta", 2.21, 4.506, 6.5], ["Ta", 0.0, 6.76, 6.5], ["Ta", 2.21, 9.013, 6.5], ["Cu", -0.046, 9.87, 23.977], ["Cu", 2.164, 11.122, 23.977], ["Cu", 2.164, 1.107, 23.977], ["Cu", -0.046, 2.359, 23.977], ["Cu", 2.164, 3.611, 23.977], ["Cu", -0.046, 4.863, 23.977], ["Cu", 2.164, 6.114, 23.977], ["Cu", -0.046, 7.366, 23.977], ["Cu", 2.164, 8.618, 23.977], ["Cu", 1.405, 9.87, 26.041], ["Cu", -0.805, 11.122, 26.041], ["Cu", 3.615, 1.107, 26.041], ["Cu", 1.405, 2.359, 26.041], ["Cu", 3.615, 3.611, 26.041], ["Cu", 1.405, 4.863, 26.041], ["Cu", -0.805, 6.114, 26.041], ["Cu", 1.405, 7.366, 26.041], ["Cu", -0.805, 8.618, 26.041], ["C", 0.001, -0.001, 15.387], ["C", 2.21, 2.244, 15.491], ["C", 0.001, 4.506, 15.413], ["C", 2.212, 6.752, 15.449], ["C", 0.001, 9.026, 15.487], ["Ta", 2.208, 0.011, 15.306], ["Ta", -0.005, 2.245, 15.384], ["Ta", 2.209, 4.484, 15.33], ["Ta", -0.001, 6.762, 15.351], ["Ta", 2.208, 9.023, 15.371], ["C", 2.21, -0.001, 13.173], ["C", 0.0, 2.253, 13.206], ["C", 2.21, 4.506, 13.186], ["C", 0.001, 6.759, 13.198], ["C", 2.21, 9.011, 13.205], ["Ta", 0.0, -0.001, 13.171], ["Ta", 2.21, 2.256, 13.181], ["Ta", 0.0, 4.507, 13.182], ["Ta", 2.211, 6.76, 13.191], ["Ta", 0.0, 9.007, 13.189], ["C", 0.0, 0.0, 10.953], ["C", 2.21, 2.252, 10.957], ["C", -0.001, 4.506, 10.958], ["C", 2.211, 6.759, 10.962], ["C", -0.001, 9.014, 10.961], ["Ta", 2.21, 0.0, 10.956], ["Ta", 0.0, 2.253, 10.946], ["Ta", 2.21, 4.505, 10.957], ["Ta", 0.0, 6.761, 10.956], ["Ta", 2.21, 9.012, 10.951], ["Cu", 0.061, 9.779, 17.572], ["Cu", -2.165, 11.172, 17.424], ["Cu", 2.277, 1.206, 17.727], ["Cu", 0.079, 2.388, 18.04], ["Cu", 2.288, 3.648, 17.905], ["Cu", 0.057, 4.821, 17.449], ["Cu", 2.27, 6.231, 17.494], ["Cu", 0.078, 7.358, 17.98], ["Cu", 2.289, 8.649, 18.019], ["Cu", 1.424, 9.92, 19.828], ["Cu", -0.79, 11.119, 19.665], ["Cu", 3.661, 1.085, 19.861], ["Cu", 1.526, 2.365, 19.942], ["Cu", 3.687, 3.643, 19.924], ["Cu", 1.402, 4.91, 19.756], ["Cu", -0.806, 6.084, 19.794], ["Cu", 1.501, 7.367, 19.935], ["Cu", -0.693, 8.642, 19.939], ["Cu", -1.514, 9.895, 21.899], ["Cu", 0.675, 11.128, 21.898], ["Cu", 0.706, 1.099, 21.903], ["Cu", 2.945, 2.361, 21.951], ["Cu", 0.721, 3.625, 21.93], ["Cu", 2.891, 4.879, 21.911], ["Cu", 0.687, 6.112, 21.905], ["Cu", 2.938, 7.37, 21.938], ["Cu", 0.732, 8.633, 21.947]]}, "run_times": ["r²SCAN relaxation of a bulk crystal, in our DFT code (2 atoms): 11 s on 16 vCPUs (Intel Xeon).", "r²SCAN relaxation of a bulk crystal, in our DFT code (1 atoms): 5 s on 8 vCPUs (AMD EPYC).", "r²SCAN relaxation of the bulk crystals on their common plane lattice, in our DFT code (2 atoms): 39 s on 16 vCPUs (AMD EPYC).", "search for the stack's forms with the learned potentials PET-MAD-XS and PET-MAD, 2 runs (95 atoms): 583 to 620 s each on 16 vCPUs (AMD EPYC).", "r²SCAN relaxation of the stack, in our DFT code, 8 runs (91 to 95 atoms): 186 to 1,694 s each on 16 vCPUs (AMD EPYC, Intel Xeon).", "r²SCAN single point of a strained bulk crystal, in our DFT code (1 atoms): 27 s on 16 vCPUs (AMD EPYC).", "r²SCAN single point, in our DFT code, 4 runs (45 to 95 atoms): 498 to 2,381 s each on 16 vCPUs (AMD EPYC, Intel Xeon Platinum 8259CL).", "r²SCAN relaxation of one of the parted halves, in our DFT code, 2 runs (45 to 50 atoms): 57 to 70 s each on 16 vCPUs (AMD EPYC).", "PBEsol relaxation of a bulk crystal, in our DFT code (2 atoms): 18 s on 16 vCPUs (Intel Xeon).", "PBEsol relaxation of a bulk crystal, in our DFT code (1 atoms): 5 s on 8 vCPUs (AMD EPYC).", "PBEsol single point, in our DFT code, 3 runs (45 to 95 atoms): 369 to 1,013 s each on 16 vCPUs (AMD EPYC, AMD EPYC 9755, Intel Xeon).", "RPBE relaxation of a bulk crystal, in our DFT code (2 atoms): 14 s on 16 vCPUs (Intel Xeon).", "RPBE relaxation of a bulk crystal, in our DFT code (1 atoms): 5 s on 8 vCPUs (AMD EPYC).", "RPBE single point, in our DFT code, 3 runs (45 to 95 atoms): 259 to 1,480 s each on 16 vCPUs (Intel Xeon, Intel Xeon Platinum 8259CL).", "r²SCAN transmission in our DFT code, 2 runs (190 atoms): 82 to 87 s each on one H100.", "PBEsol transmission in our DFT code (190 atoms): 94 s on one H100.", "LAK transmission in our DFT code (190 atoms): 110 s on one H100.", "PBEsol+SOC transmission in our DFT code (190 atoms): 420 s on one H100."]}